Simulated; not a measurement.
{"formula": "La6Cu5Au", "space_group": "Immm", "property": "orbital make-up of the electronic states", "method": {"name": "r²SCAN, with Löwdin's projections of the states", "program": "our DFT code", "known_error": "In our tests on 61 crystals, our DFT code and VASP agreed within 0.05 eV on a centre and 1 point on a share nine times in ten, but another choice of orbitals often changes a share by 10 to 60% of itself, and typically moves a centre by 0.1 eV, or by 0.3 for an early metal's d and 0.7 for a metal's p."}, "notes": ["Our DFT code projects the states on free atoms' orbitals, made orthogonal by Löwdin's method, and our own script averages over energy, so counts and shares are approximate.", "A shell's centre is the mean energy of the middle 80% of its filled states, over all its element's atoms, and its marks are the means around their 10% and 90% points. Its count includes its share of the bonds, so a formally empty shell has one too.", "Energies are from the Fermi level, and states are counted down to −12 eV, or −17 for La 5d. A shell may have gaps between its marks, so its centre is a mean and needn't be a level. Weight in a distant band can pull a mark far out, and the centre too.", "Densities of states are of both spins, and are converged to about 5%, except beside narrow peaks and in dips. Those at the Fermi level are averaged over about 0.1 eV, so beside a steep edge they take in its tail.", "The rest of the states lies in shells that aren't named, such as most elements' outer s, or in no orbital, as between the atoms. Most metals' empty p shells aren't projected on, so their neighbours' counts and shares take in part of that weight.", "The d shell of La is wide enough to take in part of the neighbours' states, so its weight in the filled states and at the Fermi level can be too high.", "The f shell of La is empty in the free atom, so its count is mixed in from other states, and its weight in the filled states and at the Fermi level depends much on the projection.", "These states are calculated without spin–orbit coupling, which would split Au 5d."], "values": {"filled_shells": {"La 5d": {"electrons_per_atom": 2.3, "centre_eV": -1.92, "lower_mark_eV": -4.2, "upper_mark_eV": -0.3}, "La 4f": {"electrons_per_atom": 0.2, "centre_eV": -1.49, "lower_mark_eV": -3.8, "upper_mark_eV": -0.1}, "Cu 3d": {"electrons_per_atom": 9.7, "centre_eV": -3.0, "lower_mark_eV": -3.3, "upper_mark_eV": -2.6}, "Au 5d": {"electrons_per_atom": 9.5, "centre_eV": -5.03, "lower_mark_eV": -5.1, "upper_mark_eV": -4.5}}, "states_at_the_fermi_level_per_eV_per_atom": 0.75, "mean_states_per_eV_per_atom_in_ranges_from_the_fermi_level": {"−1.5 to 0 eV": 0.62, "−0.3 to 0 eV": 0.74, "0 to 0.3 eV": 0.93, "0 to 1.5 eV": 1.1}, "shares_at_the_fermi_level_percent": {"La 5d": 62, "La 4f": 9, "Cu 3d": 7, "Au 5d": 1, "the rest": 22}, "states_at_the_fermi_level_per_eV_per_atom_of_its_element": {"La 5d": 0.93, "La 4f": 0.13, "Cu 3d": 0.12, "Au 5d": 0.096}}, "structure": {"cell": {"a": 5.187, "b": 7.355, "c": 15.567}, "sites": [["La", "4g", 0, 0.2438, 0], ["La", "8l", 0, 0.2534, 0.3309], ["Cu", "2b", 0, 0.5, 0.5], ["Cu", "4i", 0, 0, 0.1658], ["Cu", "4j", 0.5, 0, 0.3321], ["Au", "2c", 0.5, 0.5, 0]], "relaxed_in": "r²SCAN", "starting_structure": "a calculated one from the Alexandria database"}, "ground_state": {"method": "r²SCAN", "program": "our DFT code", "energy_above_hull_meV_per_atom": 57, "magnetic_order": "none"}, "notes_on_the_results": {"notes": ["Within 1.5 eV of the Fermi level the density of states, per eV and atom and averaged over about 0.1 eV, is highest (1.88) at the upper end of that range. Within 1.5 eV of the Fermi level it is lowest (0.22) at the lower end of that range."]}, "run_times": {"this_property": ["Our DFT code, r²SCAN single point with density of states (12 atoms, 7×7×7 k-mesh, 14×14×14 k-mesh for the density of states): 4.4 min on 16 vCPUs (Intel Xeon)."]}}